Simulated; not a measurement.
{"property": "local vibrational modes of a defect", "host": "germanium", "formula": "Ge", "defect": "Bi on a site of Ge paired with an interstitial F", "symbol": "Bi_Ge–F_i", "charge": "0", "space_group_of_the_host": "Fd-3m", "series": ["Local modes of an interstitial F paired with another defect, in germanium", "Local modes of Bi_Ge–F_i in germanium, by charge", "Local modes of Bi_Ge–F_i(0) across hosts"], "method": "Every value is calculated by DFT, and not measured, in the plane-wave PAW program VASP 6.6.1, and is in the meta-GGA r²SCAN unless it's under another method's name. The cell has 64 sites, on the measured lattice (at 298 K, doi:10.1107/S0021889875010965), with a shifted 2×2×2 k-mesh, a cutoff of 500 eV and the PAW files Bi_d_GW, F_GW_new and Ge_d. Each run began with a rough one in PBEsol. The form and spin that it starts from were the lowest at this charge in HSE06, in a search of many sites, shapes and spins in our DFT code, on an earlier build, in which this charge is stable for some Fermi levels. That leaves out states whose carrier spreads into the host's bands. Such a search misses a lower form in about 4% of cases. r²SCAN relaxed that start, and moved the light atom (F#1) by ±0.02 Å along three axes. The other force constants began as the perfect supercell's in r²SCAN, with guessed springs for new bonds. Those that a local mode needs were then calculated, by further moves along it, until at least 95% of it lay along calculated moves. That analysis is by our own code. To compare methods, the GGAs PBEsol and RPBE were each set to relax the defect in that cell, and to move it there along the highest of those modes, up to three (only the highest of a degenerate set), allowing for a small change in their shape. All keep that one lattice. Each method's own would change its values. There is no dispersion term, spin–orbit coupling, temperature or zero-point expansion of the lattice.", "lab_check": "For modes of heavier atoms, r²SCAN passed a check against 45 measured lines in semiconductors, with none in an oxide. It found no mode for one. Its harmonic values of the rest were 2.0% off on average and 9% at worst, and its changes between defects in one host were 8% off, with the right sign in 269 of the 270 that were over 3%. HSE06 was about 2% off, and PBEsol and RPBE 3 to 4% too low. Over both H and heavier atoms, 45 isotope shifts were 4.6% off. Most of the measured lines were read in abstracts, reviews and tables, and no mode in a gap of the host's bands was among them.", "known_error": "No larger cell was tried in this host. In silicon, a cell of this size with this k-mesh mostly gave wavenumbers up to 3% lower than one of 216 sites, and another structure for H beside Pt or Ag. Harder PAW files at 950 eV changed 115 defects' modes by 0.5% on average and 7% at most. Moving every atom changed three defects' by at most 0.2%. A mode near a band's edge can count as local in one cell and not in another, and one can be missed if it's weakly localised, above all in a gap, or if it lies mostly on a displaced neighbour. Under 1,000 cm⁻¹ HSE06's values, which come from its forces, are now and then rough. ", "definitions": "A local mode here lies outside the perfect crystal's phonon bands (over 1% above their top, or in a gap and 2.5% clear of them), and has at least 30% of its kinetic energy on the light atoms and their neighbours. The defect's other atoms may have modes of their own, which are given apart, and only where they were calculated and lie over 2% above the bands. The point group is that of the atoms within about 3 Å of the defect, to 0.05 Å. Modes that it makes degenerate are given as one, at their mean, since the cell's shape and its k-points can split them, and can lower the point group too. Wavenumbers are harmonic unless they're called anharmonic, and are for each element's commonest isotope. Whether a mode shows in infrared absorption or Raman scattering isn't calculated. A light atom's force constants and own wavenumbers are with every other atom held, along its three principal axes, and aren't lines of a spectrum. Its quartiles are those of the wavenumbers among which its kinetic energy along that axis is shared once all atoms move. Inside the host's bands these are rough, since they rest mostly on the perfect crystal's force constants, and are no sharp lines. A small v is a vacancy.", "notes": ["A light atom's bond is 1.5% off that of the search, whose cell had 216 sites, so this cell may be too small for it.", "In a cell of 64 sites with one k-point the highest compared wavenumber moved by +7%, so the methods aren't compared there, and HSE06 wasn't run.", "Its values may then still depend on the cell's size and the k-points."], "structure_in_r²SCAN": {"shape": "One F lies between the sites, with 4 Ge at 1.95 to 2.50 Å. One Bi lies on a 4-fold site of Ge, with 4 Ge at 2.68 to 2.80 Å. Those two atoms are 4.75 Å apart.", "point_group": "C3v", "atoms_Å": {"F#1": "0.000 0.000 0.000", "Ge#2": "-1.126 -1.126 1.125", "Bi#3": "-2.741 -2.741 2.740"}, "largest_force_left_eV/Å": 0.004}, "electrons_in_r²SCAN": {"net_spin_μB": 0, "least_gap_within_one_spin_at_the_k_point_eV": 0.9, "energies_of_other_net_spins_above_it_unrelaxed_eV": {"2 μB": 0.89}}, "top_of_the_host's_phonon_bands_in_r²SCAN": "297 cm⁻¹, from the force constants of a perfect cell of 216 sites.", "local_modes": [{"r²SCAN_wavenumber_cm⁻¹": 363, "degeneracy": 1, "lies": "22% above the host's phonon bands", "motion": "It mainly stretches Ge#2–F#1.", "shares_of_its_kinetic_energy": {"F#1": 0.85, "Ge#2": 0.09}, "moves_for_a_longest_of_1": {"F#1": "0.58 0.58 -0.58", "Ge#2": "-0.10 -0.10 0.10"}, "changes_of_bonds_with_those_moves": {"F#1–Ge#2": 1.17}, "direction_of_F#1's_move": "0° from a ⟨111⟩ direction", "by_method_cm⁻¹": {"r²SCAN": 363, "PBEsol": 341, "RPBE": 329}, "methods'_range_as_%_of_their_mean": 9.9}], "light_atoms_in_r²SCAN": [{"atom": "F#1", "neighbours_Å": {"Ge#2": 1.95}, "principal_axes": [{"axis": "-0.58 -0.58 0.58", "force_constant_eV/Å²": 8.26, "own_wavenumber_cm⁻¹": 344, "quartiles_cm⁻¹": [360, 360, 360]}, {"axis": "0.48 0.33 0.81", "force_constant_eV/Å²": 3.8, "own_wavenumber_cm⁻¹": 233, "quartiles_cm⁻¹": [220, 230, 250]}, {"axis": "-0.66 0.75 0.09", "force_constant_eV/Å²": 3.79, "own_wavenumber_cm⁻¹": 233, "quartiles_cm⁻¹": [220, 230, 250]}]}], "bonds_by_method_Å": {"F#1–Ge#2": {"r²SCAN": 1.95, "PBEsol": 1.979, "RPBE": 2.014}}, "host_crystal": {"primitive_cell_Å": ["0.0000 2.8289 -2.8289", "-2.8285 -2.8288 0.0000", "0.0000 2.8289 2.8289"], "supercell_matrices": {"64 sites": [[2, 4, 2], [2, 0, 2], [2, 0, -2]]}}, "run_times": ["r²SCAN relaxation, force constants and local modes, in VASP, in the small cell, on a 2×2×2 k-mesh (65 atoms): 5,191 s on 32 vCPUs (AMD EPYC).", "r²SCAN relaxation and displacements, in VASP, in the small cell (65 atoms): 1,351 s on 16 vCPUs (Intel Xeon).", "PBEsol relaxation and displacements, in VASP, in the small cell, on a 2×2×2 k-mesh (65 atoms): 1,475 s on 32 vCPUs (Intel Xeon).", "RPBE relaxation and displacements, in VASP, in the small cell, on a 2×2×2 k-mesh (65 atoms): 1,938 s on 32 vCPUs (AMD EPYC).", "r²SCAN single point at another spin, in VASP, in the small cell, on a 2×2×2 k-mesh (65 atoms): 626 s on 32 vCPUs (Intel Xeon)."]}